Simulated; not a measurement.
{"formula": "Ag2CdGeTe2Se2", "space_group": "C2", "property": "self-trapping of a carrier as a small polaron", "of": {"carrier": "electron"}, "method": {"name": "r²SCAN+rVV10 supercell at one k-point, searched from several distortions in PBEsol, with the carrier's self-interaction avoided by taking its energy from an orbital of the distorted, neutral cell and its forces from a run with a twentieth of it", "program": "VASP 6.6.1, with our DFT code for the permittivities", "known_error": "In 34 cases in oxides and halides, of which only three were free holes, it agreed with measurement on whether a carrier traps itself."}, "notes": ["A starting distortion around a single atom was calculated for Ge, and for no other element.", "Only a few of the crystal's bonds and sites were distorted, so a trap elsewhere isn't ruled out.", "The values leave out spin–orbit coupling.", "The remaining notes are on the crystal's structure and ground state.", "The ground state's two gaps alone don't show whether spin–orbit coupling has inverted the bands.", "r²SCAN+rVV10 puts Cu's and Ag's filled d levels too high, so such a compound's gap is typically 0.6 to 1.1 eV too narrow, and can close.", "With spin–orbit coupling a gap in r²SCAN+rVV10 is usually too narrow, unless the bands are inverted, so it needn't be nearer the real one than the gap without."], "values": {"trapping_energy_eV": 0.0}, "structure": {"cell": {"a": 13.625, "b": 6.096, "c": 6.067, "beta": 115.02}, "sites": [["Ag", "4c", 0.2481, 0, 0.2837], ["Cd", "2a", 0, 0.5347, 0], ["Ge", "2b", 0, 0.0522, 0.5], ["Te", "4c", 0.1307, 0.7986, 0.8459], ["Se", "4c", 0.114, 0.2608, 0.3693]], "relaxed_in": "r²SCAN+rVV10", "starting_structure": "a calculated one from the Open Quantum Materials Database"}, "ground_state": {"method": "r²SCAN+rVV10", "program": "our DFT code", "energy_above_hull_meV_per_atom": 34, "magnetic_order": "none"}, "notes_on_the_results": {"notes": ["The supercell has 48 atoms, and its images lie 11.5 Å apart. In that cell, at one mean-value k-point, away from Γ, VASP relaxed one starting distortion with PBEsol, in which it never bound the electron, and then that one with r²SCAN+rVV10. In r²SCAN+rVV10, at that k-point, the undistorted cell's lowest empty orbital is 30% on Se, 28% on Te, 19% on Ge, 15% on Ag and 8% on Cd, counting only what lies within spheres about the atoms, which would miss much of it if it is s-like.", "No self-trapped electron was found. From the likeliest starting structure it spread too far to count as localised in both functionals, even when the forces that it exerts on the atoms were artificially increased. So the trapping energy is given as 0. A large polaron, wider than the cell, isn't ruled out."]}, "run_times": {"this_property": ["Our DFT code, r²SCAN single point, 2 runs (8 atoms): 8 s (48 k-points) and 28 s (180 k-points) on 4 vCPUs (Intel Xeon 6975P-C).", "Our DFT code, r²SCAN single point with band energies, 2 runs (8 atoms, 96 k-points): 15 s (bands at 5 k-points) and 68 s (bands at 185 k-points) on 4 vCPUs (Intel Xeon 6975P-C).", "Our DFT code, r²SCAN DFPT permittivity and Born charges with their ground state (8 atoms, 32 k-points): 2.2 min on 16 vCPUs (AMD EPYC).", "Our DFT code, r²SCAN DFPT Γ-point phonons with their ground state (8 atoms, 32 k-points): 26 s on 16 vCPUs (AMD EPYC).", "pydefect, finite-size charge corrections: 3 s on 4 vCPUs (AMD EPYC)."]}}